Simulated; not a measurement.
{"material": "amorphous SiO₂/largely crystalline HfO₂ with an oxide layer of 75% Rb and 25% Ti", "family": "dipole layers between amorphous silica and largely crystalline hafnia", "design": {"dopant": "Ti", "codopant": "Rb", "share": 75}, "added_cations_1e14_per_cm2": {"Rb": 5.44, "Ti": 1.81}, "method": "Learned potentials made this structure. NEP89 quenched the two films, and PET-MAD relaxed them, and then, with every mass set to 25 u, melted the middle of the stack at 5000 K, held it at 3200 K for 4.5 ps, cooled it to 1400 K in 9 ps and then to 100 K, and relaxed it. r²SCAN at 500 eV (PAW, Γ point, dipole correction) then relaxed it for up to 12 steps, towards 0.12 eV/Å. Atoms tagged 0 stayed where the potentials put them, and those tagged 2 moved as one body. The undoped stacks' and crystalline oxides' values were calculated beforehand in the DFT code, with the same PAW files. A threshold shift is the vacuum step of a blank, which is the same stack with a layer of HfO₂, less this stack's.", "check_against_measurements": "This method missed its check: for six elements, differences between mean shifts were 0.32 V off, where 0.25 was allowed and predicting no change gives 0.44. That supports a large change's direction, and not its size. The other quantities are unchecked. No measured shift was compared for Rb. Measured with Ti alone, in other stacks: about +0.25 V for 1 nm of its oxide (Maeng et al., Applied Physics Letters 96, 082905, 2010).", "limits": "There is no silicon channel, gate metal or fixed charge, and the layer was put at the interface by hand. The potentials have no explicit long-range electrostatics. PET-MAD's energies favour large dipoles more than r²SCAN's do, so it probably exaggerates differences between layers. The slab's free faces can set its gap. The melt's height is fixed by an assumed volume for each oxide, which the added thickness mostly repeats.", "note": "This is one small glass. Its step scatters from glass to glass by 0.6 to 1.2 V, depending on the layer, so only the mean of many is a prediction. A state's shares are as the DFT code divides it among the atoms, and another division would give other shares.", "zero_of_the_shifts": "The blank only adds HfO₂ to HfO₂, which should shift nothing, yet its vacuum step lies 0.26 ± 0.05 V from that of the stack with no layer, for an unknown cause. So the zero of these shifts is unsure by about that much, and those from the blank were mostly more negative than the measured ones.", "threshold_shift_of_all_cells_V": {"mean": -1.564, "standard_error": 0.106, "cells": 126, "mean_from_the_stack_with_no_layer": -1.302}, "r2SCAN": {"vacuum_step_hafnia_less_silica_eV": -1.38, "slab_gap_eV": 2.795, "highest_filled_state_shares": {"O": 0.94, "Si": 0.05, "Hf": 0.0, "Rb": 0.01, "Ti": 0.0}, "lowest_empty_state_shares": {"O": 0.2, "Si": 0.0, "Hf": 0.04, "Rb": 0.0, "Ti": 0.75}, "threshold_shift_V": -0.14, "largest_force_left_eV_per_angstrom": 0.551, "dopants": {"Rb": {"effective_coordination_number": 4.51, "oxygen_bond_angstrom": 2.876, "share_of_its_oxygens_on_Si": 0.79, "share_of_its_oxygens_on_Hf": 0.33}, "Ti": {"effective_coordination_number": 5.02, "oxygen_bond_angstrom": 1.927, "share_of_its_oxygens_on_Si": 0.09, "share_of_its_oxygens_on_Hf": 1.0}}, "Si_O_Si_bridges": 45, "oxygens_on_one_Si": 7, "O_O_bonds": 0}, "structure_from_the_learned_potentials": {"cell_angstrom": [10.5, 10.5, 30.0], "elements": "O Si O Si O O O Si O O Si Si O O Si Si O Si O Si O O O O O O Si O O Si Si O Si O O O O O O O O O Si O Si Si Si Si O O O O O O O O Si Si O O O O Si Si O O Si O O O O Si O O Hf O Hf O O O O O O O Hf Hf O Hf O O O O O O O O O O O Hf O Hf O O O Hf Hf O Hf O Hf O O O O Hf O O O O O Hf Hf Hf O Hf O Hf O O O O O Hf Hf O Hf Hf Hf O Hf O Hf O Rb O O Rb Ti Rb O Rb Ti O O O Rb Rb O", "tags": "100110101110011100010110001110011100100000011001011110001000101100111110121121111111111222122111222222212111222122212121222111112221211222211122111111111111111", "positions_angstrom": [[3.184, 9.808, 15.675], [8.084, 5.656, 6.913], [2.458, 1.23, 8.109], [0.88, 1.712, 12.242], [3.886, 6.229, 10.299], [4.621, 7.228, 5.818], [2.519, 3.013, 10.147], [8.967, 0.831, 7.497], [3.559, 7.14, 12.958], [5.906, 7.783, 10.565], [3.012, 3.409, 11.631], [7.81, 8.662, 7.114], [7.625, 8.585, 8.747], [8.259, 6.745, 10.842], [3.0, 6.399, 11.693], [6.515, 9.073, 9.833], [8.011, 5.58, 8.541], [2.859, 3.557, 6.08], [8.404, 7.239, 6.586], [6.654, 6.446, 11.205], [5.014, 1.647, 7.556], [8.271, 0.196, 13.244], [0.094, 3.01, 11.798], [6.356, 9.006, 6.482], [0.539, 3.223, 8.277], [4.599, 8.04, 8.281], [5.991, 3.601, 10.882], [9.12, 4.364, 10.595], [6.529, 6.273, 12.748], [5.016, 5.669, 6.232], [3.93, 6.607, 8.707], [6.993, 9.961, 11.126], [1.233, 7.374, 9.542], [2.506, 4.862, 12.083], [9.648, 1.973, 6.548], [4.716, 5.544, 7.81], [1.043, 0.612, 11.014], [10.43, 6.488, 9.265], [6.643, 5.344, 6.148], [5.637, 10.237, 9.071], [2.336, 6.854, 8.465], [2.965, 3.714, 7.691], [6.07, 1.26, 8.702], [7.211, 3.35, 11.871], [9.069, 1.406, 14.041], [10.417, 3.417, 6.759], [4.815, 8.59, 6.752], [8.372, 0.092, 11.617], [9.85, 0.458, 8.792], [9.529, 9.592, 11.062], [8.713, 1.557, 11.046], [4.623, 3.383, 11.77], [1.665, 7.192, 11.1], [3.967, 4.629, 5.485], [7.546, 1.38, 8.055], [0.984, 8.976, 9.357], [4.097, 10.077, 16.934], [3.644, 0.997, 6.967], [3.87, 9.921, 6.537], [9.304, 4.615, 6.528], [6.162, 5.109, 10.352], [1.226, 3.705, 5.776], [9.029, 5.769, 9.796], [8.882, 3.1, 11.684], [8.76, 9.914, 6.709], [3.258, 1.998, 5.72], [0.116, 10.186, 9.995], [5.342, 0.666, 16.707], [5.924, 2.407, 9.806], [8.831, 2.89, 13.453], [0.186, 1.075, 13.624], [2.073, 2.758, 8.644], [1.589, 2.433, 20.875], [3.33, 9.062, 22.693], [7.326, 0.562, 17.042], [8.7, 5.075, 20.559], [1.578, 7.948, 22.979], [4.922, 5.159, 20.548], [1.684, 10.438, 20.602], [6.836, 4.344, 19.271], [8.379, 9.426, 17.114], [5.213, 7.622, 20.794], [7.514, 1.834, 18.554], [10.47, 7.69, 18.838], [3.362, 1.1, 20.266], [3.269, 6.361, 20.406], [8.657, 10.348, 20.571], [10.328, 0.035, 24.082], [8.577, 4.133, 24.508], [5.076, 4.132, 24.515], [3.328, 7.855, 19.056], [8.58, 1.327, 24.457], [1.58, 9.387, 24.505], [3.082, 5.056, 18.776], [3.186, 2.528, 18.816], [1.564, 5.193, 20.808], [10.327, 9.063, 22.692], [8.577, 9.385, 24.508], [5.077, 6.576, 24.458], [3.329, 5.282, 24.084], [10.325, 1.286, 22.497], [3.33, 0.032, 24.084], [1.575, 6.577, 24.45], [8.556, 2.383, 20.818], [1.574, 1.328, 24.454], [10.309, 1.074, 20.373], [10.317, 6.324, 20.378], [4.881, 10.253, 20.356], [6.828, 0.033, 24.084], [3.33, 3.813, 22.693], [8.576, 2.697, 22.982], [6.894, 7.109, 18.734], [6.824, 3.814, 22.694], [3.33, 1.286, 22.502], [5.078, 9.384, 24.511], [1.52, 3.794, 19.361], [6.822, 6.536, 22.502], [6.807, 9.873, 18.999], [6.825, 9.064, 22.692], [5.154, 2.329, 20.603], [10.328, 6.535, 22.497], [8.576, 7.948, 22.981], [6.826, 5.282, 24.086], [1.6, 8.987, 19.243], [10.381, 2.47, 18.899], [8.761, 8.933, 19.033], [8.477, 4.239, 17.367], [6.997, 5.585, 17.267], [1.581, 4.135, 24.507], [3.329, 6.536, 22.5], [5.081, 1.327, 24.46], [4.978, 8.751, 17.398], [8.579, 6.574, 24.452], [4.801, 3.862, 18.98], [6.875, 6.042, 20.479], [10.329, 3.811, 22.692], [5.078, 7.946, 22.983], [1.58, 2.697, 22.98], [10.329, 5.283, 24.081], [1.541, 7.73, 20.871], [6.924, 1.001, 20.352], [3.089, 10.384, 18.3], [5.077, 2.696, 22.984], [6.826, 1.288, 22.5], [6.129, 8.405, 14.217], [5.283, 4.565, 17.158], [10.432, 4.925, 18.857], [3.054, 9.744, 12.822], [8.789, 3.724, 19.066], [5.963, 4.05, 14.273], [8.575, 1.303, 15.571], [9.125, 6.047, 13.649], [5.23, 8.748, 19.263], [10.437, 10.195, 18.797], [2.412, 2.203, 12.594], [8.568, 7.62, 20.772], [3.375, 6.757, 15.986], [0.978, 1.086, 16.488], [7.192, 6.329, 15.583]]}, "structure_after_r2SCAN": {"cell_angstrom": [10.5, 10.5, 30.0], "elements": "O Si O Si O O O Si O O Si Si O O Si Si O Si O Si O O O O O O Si O O Si Si O Si O O O O O O O O O Si O Si Si Si Si O O O O O O O O Si Si O O O O Si Si O O Si O O O O Si O O Hf O Hf O O O O O O O Hf Hf O Hf O O O O O O O O O O O Hf O Hf O O O Hf Hf O Hf O Hf O O O O Hf O O O O O Hf Hf Hf O Hf O Hf O O O O O Hf Hf O Hf Hf Hf O Hf O Hf O Rb O O Rb Ti Rb O Rb Ti O O O Rb Rb O", "tags": "100110101110011100010110001110011100100000011001011110001000101100111110121121111111111222122111222222212111222122212121222111112221211222211122111111111111111", "positions_angstrom": [[4.852, 9.755, 15.589], [8.084, 5.656, 6.913], [2.458, 1.23, 8.109], [1.115, 1.715, 12.0], [3.961, 6.244, 10.281], [4.621, 7.228, 5.818], [2.641, 3.092, 10.104], [8.967, 0.831, 7.497], [3.601, 7.303, 12.848], [5.977, 7.862, 10.681], [3.169, 3.464, 11.589], [7.81, 8.662, 7.114], [7.625, 8.585, 8.747], [8.305, 6.77, 10.912], [3.072, 6.466, 11.648], [6.566, 9.104, 9.853], [8.011, 5.58, 8.541], [2.859, 3.557, 6.08], [8.404, 7.239, 6.586], [6.719, 6.517, 11.379], [5.014, 1.647, 7.556], [8.432, 0.383, 13.207], [0.287, 3.011, 11.595], [6.356, 9.006, 6.482], [0.539, 3.223, 8.277], [4.599, 8.04, 8.281], [6.126, 3.614, 10.923], [9.214, 4.416, 10.575], [6.554, 6.412, 12.936], [5.016, 5.669, 6.232], [3.93, 6.607, 8.707], [7.102, 10.061, 11.088], [1.229, 7.38, 9.525], [2.647, 4.905, 12.092], [9.648, 1.973, 6.548], [4.716, 5.544, 7.81], [1.247, 0.676, 10.748], [10.43, 6.488, 9.265], [6.643, 5.344, 6.148], [5.637, 10.237, 9.071], [2.336, 6.854, 8.465], [2.965, 3.714, 7.691], [6.07, 1.26, 8.702], [7.369, 3.318, 11.875], [9.475, 1.468, 13.888], [10.417, 3.417, 6.759], [4.815, 8.59, 6.752], [8.487, 0.197, 11.582], [9.85, 0.458, 8.792], [9.657, 9.685, 11.104], [8.836, 1.616, 10.936], [4.761, 3.407, 11.8], [1.676, 7.128, 11.06], [3.967, 4.629, 5.485], [7.546, 1.38, 8.055], [0.984, 8.976, 9.357], [5.767, 10.414, 16.704], [3.644, 0.997, 6.967], [3.87, 9.921, 6.537], [9.304, 4.615, 6.528], [6.264, 5.168, 10.513], [1.226, 3.705, 5.776], [9.017, 5.817, 9.801], [9.052, 3.124, 11.602], [8.76, 9.914, 6.709], [3.258, 1.998, 5.72], [0.188, 10.223, 9.952], [6.707, 1.207, 16.348], [5.986, 2.434, 9.809], [9.156, 2.955, 13.342], [0.451, 0.996, 13.311], [2.073, 2.758, 8.644], [3.631, 2.657, 20.644], [5.408, 9.265, 22.472], [8.595, 0.512, 17.032], [10.837, 5.32, 20.365], [3.655, 8.151, 22.758], [7.03, 5.351, 20.324], [3.67, 10.634, 20.437], [8.987, 4.56, 19.09], [10.228, 9.776, 16.986], [7.266, 7.806, 20.601], [8.81, 1.97, 18.337], [12.516, 7.94, 18.606], [5.343, 1.33, 20.102], [5.369, 6.548, 20.146], [10.74, 10.604, 20.335], [12.406, 0.238, 23.86], [10.655, 4.335, 24.286], [7.154, 4.335, 24.294], [5.425, 8.075, 18.773], [10.657, 1.529, 24.235], [3.658, 9.589, 24.284], [5.207, 5.24, 18.555], [5.294, 2.739, 18.665], [3.664, 5.396, 20.578], [12.405, 9.265, 22.471], [10.654, 9.587, 24.286], [7.155, 6.778, 24.237], [5.407, 5.485, 23.862], [12.403, 1.488, 22.276], [5.408, 0.234, 23.863], [3.653, 6.779, 24.229], [10.586, 2.594, 20.516], [3.652, 1.531, 24.233], [12.378, 1.302, 20.13], [12.427, 6.579, 20.151], [6.714, 10.377, 20.101], [8.906, 0.236, 23.863], [5.408, 4.015, 22.472], [10.654, 2.9, 22.76], [8.887, 7.243, 18.437], [8.902, 4.016, 22.473], [5.407, 1.488, 22.28], [7.156, 9.586, 24.29], [3.638, 4.023, 19.119], [8.9, 6.739, 22.281], [8.815, 9.936, 19.064], [8.903, 9.267, 22.47], [7.179, 2.497, 20.537], [12.405, 6.737, 22.276], [10.654, 8.151, 22.76], [8.904, 5.484, 23.864], [3.635, 9.232, 19.015], [12.423, 2.721, 18.656], [10.803, 9.198, 18.801], [10.59, 4.414, 17.147], [9.051, 5.701, 16.991], [3.658, 4.337, 24.286], [5.407, 6.738, 22.279], [7.159, 1.529, 24.239], [7.096, 9.422, 17.188], [10.657, 6.776, 24.23], [6.969, 3.985, 18.801], [8.97, 6.267, 20.227], [12.407, 4.013, 22.471], [7.156, 8.148, 22.761], [3.657, 2.899, 22.759], [12.407, 5.485, 23.859], [3.647, 7.929, 20.627], [8.962, 1.216, 20.194], [4.898, 10.651, 18.116], [7.155, 2.898, 22.763], [8.904, 1.49, 22.279], [7.842, 8.388, 14.416], [7.38, 4.649, 16.979], [12.565, 5.208, 18.611], [4.387, 9.928, 12.596], [10.956, 4.045, 18.865], [6.705, 3.876, 14.465], [9.46, 1.378, 15.45], [10.461, 5.722, 13.114], [7.193, 8.935, 19.113], [12.486, 10.437, 18.553], [2.6, 2.208, 12.489], [10.629, 7.837, 20.528], [4.541, 6.969, 15.162], [1.908, 0.941, 15.962], [9.176, 6.418, 15.289]]}, "run_times": ["melt and quench of 2 cells with the learned potential PET-MAD, 64 runs (159 atoms): 2,963 to 5,869 s each on 4 vCPUs (AMD EPYC, Intel Xeon).", "r²SCAN relaxation, 126 runs (159 atoms): 98 to 1,283 s each on 16 vCPUs (AMD EPYC, Intel Xeon).", "HSE06 single point, 4 runs (159 atoms): 597 to 708 s each on 16 vCPUs (AMD EPYC)."]}